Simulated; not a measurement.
{"formula": "Fe3Rh4Si", "space_group": "I4/mmm", "property": "orbital make-up of the electronic states", "method": {"name": "r²SCAN, with Löwdin's projections of the states", "program": "our DFT code", "known_error": "In our tests on 61 crystals, our DFT code and VASP agreed within 0.05 eV on a centre and 1 point on a share nine times in ten, but another choice of orbitals often changes a share by 10 to 60% of itself, and typically moves a centre by 0.1 eV, or by 0.3 for an early metal's d and 0.7 for a metal's p."}, "notes": ["Our DFT code projects the states on free atoms' orbitals, made orthogonal by Löwdin's method, and our own script averages over energy, so counts and shares are approximate.", "A shell's centre is the mean energy of the middle 80% of its filled states, over all its element's atoms, and its marks are the means around their 10% and 90% points. Its count includes its share of the bonds, so a formally empty shell has one too.", "Energies are from the Fermi level, and states are counted down to −12 eV, or −17 for Si 3p. A shell may have gaps between its marks, so its centre is a mean and needn't be a level. Weight in a distant band can pull a mark far out, and the centre too.", "Densities of states are of both spins, and are converged to about 5%, except beside narrow peaks and in dips. Those at the Fermi level are averaged over about 0.1 eV, so beside a steep edge they take in its tail.", "The rest of the states lies in shells that aren't named, such as most elements' outer s, or in no orbital, as between the atoms. Most metals' empty p shells aren't projected on, so their neighbours' counts and shares take in part of that weight.", "The remaining notes are on the crystal's structure and ground state.", "r²SCAN puts the magnetic metals Cr, Fe and Co too low in energy beside many of their compounds, so one that has been made can seem unstable, most of all where that element is among its competing phases.", "r²SCAN can give a metal moments that are too large, or that the real one lacks, and can choose the wrong order."], "caution": "The crystal's structure or ground state is in some doubt; see the notes after the results.", "structure": {"cell": {"a": 4.077, "c": 12.659}, "sites": [["Fe", "2a", 0, 0, 0], ["Fe", "4e", 0, 0, 0.2504], ["Rh", "8g", 0, 0.5, 0.1173], ["Si", "2b", 0, 0, 0.5]], "relaxed_in": "r²SCAN", "starting_structure": "a calculated one from the Alexandria database"}, "values": {"filled_shells": {"Fe 3d": {"electrons_per_atom": 6.4, "centre_eV": -3.86, "lower_mark_eV": -5.7, "upper_mark_eV": -1.3}, "Rh 4d": {"electrons_per_atom": 8.4, "centre_eV": -3.32, "lower_mark_eV": -5.8, "upper_mark_eV": -1.3}, "Si 3p": {"electrons_per_atom": 2.9, "centre_eV": -5.12, "lower_mark_eV": -7.1, "upper_mark_eV": -1.7}}, "states_at_the_fermi_level_per_eV_per_atom": 0.48, "mean_states_per_eV_per_atom_in_ranges_from_the_fermi_level": {"−1.5 to 0 eV": 0.59, "−0.3 to 0 eV": 0.5, "0 to 0.3 eV": 0.53, "0 to 1.5 eV": 1.03}, "shares_at_the_fermi_level_percent": {"Fe 3d": 50, "Rh 4d": 34, "Si 3p": 4, "the rest": 12}, "states_at_the_fermi_level_per_eV_per_atom_of_its_element": {"Fe 3d": 0.64, "Rh 4d": 0.33, "Si 3p": 0.15}}, "ground_state": {"method": "r²SCAN", "program": "our DFT code", "energy_above_hull_meV_per_atom": 19, "magnetic_order": "ferromagnetic"}, "notes_on_the_results": {"notes": ["Within 1.5 eV of the Fermi level the density of states, per eV and atom and averaged over about 0.1 eV, is highest (1.43) at +1.15 eV. Within 1.5 eV of the Fermi level it is lowest (0.31) at −0.55 eV.", "The remaining notes are on the crystal's structure and ground state.", "The ground state leaves out spin–orbit coupling, which is strong on Rh, and can change or remove the moments, and with them the order and any gap."]}, "run_times": {"this_property": ["Our DFT code, r²SCAN single point with density of states (8 atoms, 9×9×9 k-mesh, 17×17×17 k-mesh for the density of states, spin-polarised): 46 s on 16 vCPUs (AMD EPYC)."]}}